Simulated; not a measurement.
{"formula": "LaV(PO4)2", "space_group": "C2", "property": "a calculation that gave no result", "of": {"calculation": "piezoelectricity"}, "method": {"name": "piezoelectricity, for the crystal as relaxed in r²SCAN+U (U = 1 eV on V)", "program": "dft"}, "notes": ["Perturbation theory here doesn't take r²SCAN+U with spin. So this calculation moves atoms for the vibrations and the Born charges, and takes the electronic permittivity from HSE06, or failing that from PBEsol. It also repeats the whole in PBEsol, for comparison.", "The remaining notes are on the crystal's structure and ground state.", "In our tests on oxides, the gap in r²SCAN with a U missed measured ones by 0.5 eV on average, and was about as often too wide as too narrow.", "r²SCAN+U can choose the wrong magnetic order, or give one to a crystal that really has none."], "structure": {"cell": {"a": 7.942, "b": 5.236, "c": 7.281, "beta": 93.92}, "sites": [["La", "2a", 0, 0, 0], ["V", "2b", 0, 0.9639, 0.5], ["P", "4c", 0.1313, 0.4598, 0.2787], ["O", "4c", 0.0088, 0.2313, 0.2969], ["O", "4c", 0.0345, 0.7161, 0.2805], ["O", "4c", 0.1997, 0.4249, 0.087], ["O", "4c", 0.2385, 0.9528, 0.5599]], "relaxed_in": "r²SCAN+U (U = 1 eV on V)", "starting_structure": "a calculated one from the Alexandria database"}, "ground_state": {"method": "r²SCAN+U", "program": "dft", "energy_above_hull_meV_per_atom": 22, "magnetic_order": "antiferromagnetic"}, "notes_on_the_results": {"notes": ["Under a small strain the magnetic atoms' orbitals changed their filling, so the response couldn't be followed."]}, "run_times": {"this_calculation": ["r²SCAN+U finite-difference Γ-point phonons with their ground state (24 atoms, 54 k-points, spin-polarised): 2.0 h on 16 vCPUs (AMD EPYC).", "r²SCAN+U single point with Berry-phase polarisation, 81 runs (24 atoms, spin-polarised): from 42 s (96 k-points) to 86 s (112 k-points) on 16 vCPUs (AMD EPYC), summing to 73 min.", "HSE06 single point (24 atoms, 16 k-points, spin-polarised): 8.3 min on 16 vCPUs (AMD EPYC).", "HSE06 DFPT permittivity and Born charges with their ground state (24 atoms, 16 k-points, further k-points of its own for the field's response, spin-polarised): 5.1 min on 32 vCPUs (AMD EPYC).", "Together these used 56 vCPU-hours."]}}